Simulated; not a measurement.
{"fragment": "SiCl4", "formula": "SiCl4", "covered_by": "Ni*, 18 in the cell, or 15.6 a nm²", "face": "NiSi₂(111)", "about": "Part of a network of reactions for the thermal atomic layer deposition of NiSi2 on itself. The slab was cut from the crystal at rev-vdW-DF2's lattice (a = 5.437 Å), and is 10.9 Å thick, with its lowest 50% of atoms held and Si outermost. In rev-vdW-DF2 it had the lowest surface energy of 18 endings of 9 low-index faces that aren't polar, each in its smallest cell, at chemical potentials midway between those of the film's equilibria with its two neighbouring solids. In rev-vdW-DF2's tests of this slab with Cl, CO and an adatom, a finer k-mesh than the energies' moved an energy of adsorption by up to 0.02 eV (2.5%), a wider cell (where the site was the same) by 0.009 eV (1.1%), and more held layers by 0.01 eV (1.2%), where the percentages are of those energies' mean size.", "method": "Plane-wave PAW DFT in our DFT code. rev-vdW-DF2 made the structures and vibrations, from starts that learned potentials proposed, and r²SCAN+rVV10, optB88-vdW and RPBE are single points on those structures. optB88-vdW is close kin to rev-vdW-DF2, so their agreement shows little. RPBE has no dispersion, so it binds large fragments too weakly, to the slab and to each other. A star marks what is adsorbed. Energies are electronic, with no zero-point energy unless they say so. PET-MAD ran with D3 dispersion. The slab is Ni36Si72, with its lowest 54 atoms held, in a cell of 1.15 nm² by 30 Å, with a dipole correction. Its k-mesh is 2×2 shifted for structures and 3×3 shifted for energies, which are extrapolated from a Gaussian smearing of 0.2 eV. Each energy had a search for lower electronic states. rev-vdW-DF2's also tested for a magnet, and the other methods have spin only where it found one. But r²SCAN+rVV10, which favours magnets, was tried with spin on this layer in any case. In a bond or a structure the slab's atoms are marked (s) and the layer's (l), and z is from the slab's highest atom under the layer alone. Atoms count as bonded within 1.22 times the sum of their covalent radii plus 0.1 Å, and hollows of different stacking aren't told apart. Wavenumbers are with the slab held still, so by the reduced mass the stretch of a bond to one of its atoms is too low, by up to about half where that atom is much the lighter. The layer is held still too, so the stretch of a heavy atom's bond to one of its light atoms can be several times too low. The layer serves as the surface. Its atoms stay near their places in the lowest arrangement found in which all touch the slab, and none of the slab's moves by over about 1.8 Å. Each energy is taken against that layer alone. Whatever the equation names is added to the whole layer. Whether such a layer would form, or last at a process's temperature, isn't tested here.", "the_layer_alone_in_rev-vdW-DF2": {"copies_by_their_bonds": {"Ni to 3 Ni and 4 Si": 9, "Ni to 1 Ni and 3 Si": 9}, "contacts_of_bonding_length_between_copies": {"Ni–Ni": 27}, "it_rebuilds_the_face": "It moves atoms of the slab by up to about 1.4 Å."}, "known_errors": ["Against 9 binding energies of H, O and small molecules on Ru, Rh and Ir, derived from measurements, the mean absolute error was 0.33 eV (29% of the mean size) in rev-vdW-DF2, 0.49 (43%) in r²SCAN+rVV10, 0.33 (29%) in optB88-vdW and 0.29 (25%) in RPBE. In rev-vdW-DF2, all of them were too strong. RPBE's error is mostly that of NH₃ and two alkanes, which it binds too weakly or not at all. In rev-vdW-DF2, 7 differences between them of over 0.2 eV (0.61 on average) were 25% off, and 100% had the right sign. So rev-vdW-DF2 missed our pass mark (0.2 eV and 25%, with differences under 50% off and 85% right in sign). Trends between faces are barely tested. No measured case had a halogen, a precursor or a large ligand, or was on Mo or a compound.", "That check is of clean faces. Among spectators only two values were checked, water's binding among O on Ru and CO's barrier to burning among O on Rh (with 0.44 of a layer, against the measured 0.5), and the mean absolute error was 0.18 eV (20% of the mean size) in rev-vdW-DF2, 0.33 (37%) in r²SCAN+rVV10, 0.18 (21%) in optB88-vdW and 0.27 (30%) in RPBE. These are too few for a pass.", "A lower arrangement may exist. A fragment that is no step's reactant has seldom had such a start.", "Of 161 random states and tops on covered faces, a search twice as long from another seed found one lower by over 0.1 eV for 29 (18%), by 1.12 eV at most, and only a higher one for 25. It found one for 1 of the 2 that had none.", "In 14 random cases with no spin in the narrower cells, VASP's r²SCAN+rVV10 gave the saddles' heights over their two ends within 0.008 eV of this program's on average (1.0% of their mean size), and 0.04 eV at worst."], "search": "The learned potential PET-MAD relaxed 112 starts, and then 96 changes to the lowest. The starts brought the free molecule down onto the layer, so a lower form may lie behind a barrier. Another learned potential relaxed the lowest again, with more starts. DFT relaxed 2 of the proposed structures.", "reaction": "SiCl4(g) → SiCl4*", "its_energy_eV": {"covered": {"rev-vdW-DF2": -0.87, "r²SCAN+rVV10": -1.1, "optB88-vdW": -0.88, "RPBE": 0.31, "range": "1.41 eV, 178% of their mean size (0.23 eV without RPBE)", "signs": "differ, but only by RPBE's"}, "clean": {"rev-vdW-DF2": -0.4, "r²SCAN+rVV10": -0.42, "optB88-vdW": -0.52, "RPBE": 0.23}}, "rise_from_the_clean_face_eV": {"rev-vdW-DF2": -0.46, "r²SCAN+rVV10": -0.68, "optB88-vdW": -0.37, "RPBE": 0.08, "range": "0.76 eV, 191% of their mean size (0.31 eV without RPBE)", "signs": "differ, but only by RPBE's"}, "in_rev-vdW-DF2": {"bonded": "Cl to 1 Ni (×3)", "bonded_on_the_clean_face": "no bond to the slab", "bonds_to_the_slab_Å": {"Cl1–Ni(l)": [2.38], "Cl4–Ni(l)": [2.38], "Cl5–Ni(l)": [2.38]}, "own_bonds_Å": {"Cl1–Si2": 2.06, "Si2–Cl3": 2.03, "Si2–Cl4": 2.06, "Si2–Cl5": 2.06}, "bader_charge_e": -0.05, "bader_charges_e": {"Cl1": -0.71, "Si2": 2.78, "Cl3": -0.71, "Cl4": -0.71, "Cl5": -0.71}, "work_function_eV": {"the_layer_alone": 4.96, "with_it": 4.19}, "wavenumbers_cm-1": "37 38 43 79 79 90 158 158 192 193 201 351 529 529 579", "structure_Å": "Cl1 0.00 0.00 2.98; Si2 -1.69 -0.98 3.66; Cl3 -1.68 -0.98 5.69; Cl4 -1.68 -2.93 2.98; Cl5 -3.37 -0.01 2.98; Ni(l) 0.19 0.11 0.61; Ni(l) -1.69 -3.14 0.61; Ni(l) -3.58 0.11 0.61"}, "notes": ["SiCl4* is bound differently on the clean face (no bond to the slab), so the two faces' values are of unlike states."], "run_times": ["a search for a fragment's layers with the learned potential PET-MAD (135 atoms): 3,081 s on 16 vCPUs (AMD EPYC).", "anneals by molecular dynamics, and relaxations with a learned potential, and not DFT (126 atoms): 50 s on one shared H100.", "relaxations with a learned potential, and not DFT, 2 runs (126 to 131 atoms): 1 to 20 s each on one shared H100.", "rev-vdW-DF2 relaxation of a slab in our DFT code, 5 runs (126 to 131 atoms): 108 to 209 s each on 16 vCPUs (AMD EPYC).", "rev-vdW-DF2 single point on a slab in our DFT code, with a search for lower electronic states, 4 runs (126 to 131 atoms): 41 to 895 s each on 16 vCPUs (AMD EPYC, Intel Xeon).", "a search for a fragment's poses with the learned potential PET-MAD (131 atoms): 915 s on 16 vCPUs (AMD EPYC).", "r²SCAN+rVV10 single point on a slab in our DFT code, with a search for lower electronic states, 2 runs (126 to 131 atoms): 229 to 452 s each on 16 vCPUs (AMD EPYC, Intel Xeon).", "optB88-vdW single point on a slab in our DFT code, with a search for lower electronic states, 2 runs (126 to 131 atoms): 81 to 110 s each on 16 vCPUs (AMD EPYC, Intel Xeon).", "RPBE single point on a slab in our DFT code, with a search for lower electronic states, 2 runs (126 to 131 atoms): 60 to 125 s each on 16 vCPUs (AMD EPYC).", "r²SCAN+rVV10 single point on a slab in our DFT code, with a search for lower electronic states, 2 runs (126 to 131 atoms): 729 to 748 s each on 32 vCPUs (Intel Xeon).", "rev-vdW-DF2 force constants of an adsorbate by finite differences in our DFT code (131 atoms): 805 s on 16 vCPUs (AMD EPYC)."]}